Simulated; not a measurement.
{"formula": "La3Ga2Al4", "space_group": "C2/m", "property": "electric field gradients and quadrupole couplings", "method": {"name": "r²SCAN", "program": "dft", "known_error": "In our tests on 74 crystals, 83 quadrupole couplings of various elements lay typically 10% from the measured ones, and within 25% four times in five, though small ones can be far off."}, "notes": ["The gradients are for atoms at rest. Vzz is the tensor's principal value of largest size. A coupling is the size of eQVzz/h, for the isotope's tabulated quadrupole moment Q (Stone, IAEA, INDC(NDS)-0833, 2021). A site's number counts its element's sites in the structure's order."], "caution": "Some of these results are doubtful; see the notes after them.", "structure": {"cell": {"a": 11.783, "b": 4.39, "c": 8.843, "beta": 99.65}, "sites": [["La", "2a", 0, 0, 0], ["La", "4i", 0.3325, 0, 0.3349], ["Ga", "4i", 0.3887, 0, 0.7213], ["Al", "4i", 0.0538, 0, 0.385], ["Al", "4i", 0.2761, 0, 0.9398]], "relaxed_in": "r²SCAN", "starting_structure": "a calculated one from the Alexandria database"}, "values": {"sites": {"La1": {"Vzz_1e21_V_per_m2": 2.56, "asymmetry": 0.88, "isotope": "139La", "quadrupole_coupling_size_MHz": 12.8, "highest_NQR_line_MHz": 2.51}, "La2": {"Vzz_1e21_V_per_m2": 3.03, "asymmetry": 0.4, "isotope": "139La", "quadrupole_coupling_size_MHz": 15.1, "highest_NQR_line_MHz": 3.18}, "Ga": {"Vzz_1e21_V_per_m2": 1.23, "asymmetry": 0.41, "isotope": "69Ga", "quadrupole_coupling_size_MHz": 5.07, "highest_NQR_line_MHz": 2.6}, "Al1": {"Vzz_1e21_V_per_m2": -0.41, "asymmetry": 0.98, "isotope": "27Al", "quadrupole_coupling_size_MHz": 1.46, "highest_NQR_line_MHz": 0.387}, "Al2": {"Vzz_1e21_V_per_m2": 0.64, "asymmetry": 0.45, "Vzz_axis": "at 89° to its shortest bond (to Ga)", "isotope": "27Al", "quadrupole_coupling_size_MHz": 2.26, "highest_NQR_line_MHz": 0.653}}}, "ground_state": {"method": "r²SCAN", "program": "dft", "energy_above_hull_meV_per_atom": 12, "magnetic_order": "none"}, "notes_on_the_results": {"notes": ["By Löwdin's projections, Al1's p orbital along the axis of Vzz holds 0.75 electrons, and the two across it 0.78 each on average; Al2's p orbital along the axis of Vzz holds 0.83 electrons, and the two across it 0.75 each on average. These counts move charge from anions to cations, so they compare only between sites with like neighbours, and to about 0.03 electron. In our tests an imbalance of under 0.2 electron followed the gradient poorly.", "At La1, La2 and Ga, a coarser mesh of k-points may change the gradient by up to a quarter, or by 0.04 × 10²¹ V/m² where it is small.", "Where the asymmetry is near 1, Vzz's sign and axis say little."]}, "run_times": {"this_property": ["r²SCAN single point with electric field gradients, 2 runs (9 atoms): 14 s (810 k-points) and 29 s (1,920 k-points) on 16 vCPUs (AMD EPYC).", "r²SCAN single point (9 atoms, 432 k-points): 12 s on 16 vCPUs (AMD EPYC).", "Together these used 15 vCPU-minutes."]}}